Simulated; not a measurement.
{"molecule": "SbCl3(PH3)", "what": "The cross section and rate for the ionisation of trichloro(phosphine)antimony by electrons, with its polarisability, in the gas", "formula": "H3Cl3PSb", "ligands": {"PH3": "phosphine"}, "about": "Each species is calculated as one molecule in vacuum, in its lowest form found. Molecules are chosen to fill series, and some have never been made.", "series": ["The ions of MCl3(PH3), in the gas", "The ions of SbCl3L (L neutral), in the gas"], "method": {"structure": "The lowest form found of the neutral, a singlet, from starts that the learned potential OrbMol-v2 proposed. It was relaxed in ωB97X-D3(BJ), in PySCF.", "cross_section": "The binary-encounter-Bethe (BEB) model of Kim and Rudd (Phys. Rev. A 50, 3954), a formula with no fitted constant, on the binding and kinetic energies of Hartree–Fock orbitals from PySCF 2.15.1. Those are in def2-TZVP. The level with the largest share (92%) of the orbital that ωB97X-D3(BJ)'s ion lacks is moved to ωB97M-V's vertical ionisation energy, as is any that lies above that, and the others keep Hartree–Fock's energies, which are often too deep. The rates depend strongly on those levels, so they're rougher than the peak. It's the total over all the ions that a collision gives, but leaves out excitation followed by autoionisation. Orbitals of like energies are listed together. Atoms beyond Ne have that basis uncontracted, and SBKJC core potentials, after Huo and Kim (Chem. Phys. Lett. 319, 576). Ionisation from those cores is left out.", "on_G₀W₀'s_levels": "The same sum, on ωB97X-D3(BJ)'s orbitals in that basis, with their binding energies from PySCF's G₀W₀ (density-fitted, by analytic continuation), and with no level moved. Each estimates a band of the photoelectron spectrum, without spin–orbit coupling, though beyond about 20 eV a real band often breaks up into satellites. Levels that DFT puts deeper than 40 eV only keep DFT's energies, and are marked so. A level's make-up is Löwdin's, in the free atoms' orbitals.", "dipole_and_polarisability": "ωB97M-V without its VV10 term, in PySCF, with all electrons in x2c-TZVPPall and diffuse functions. The polarisability is the electronic part alone, from the dipole in small static fields."}, "checks_against_measurements": ["On 13 measured peak cross sections of main-group molecules (etchants, CO2 and halides of Si, Ga, Ge and Sn), BEB on Hartree–Fock's levels is off by a mean of 1.54 Å² (20.6%), and it misses the limits that were set beforehand (20% in values, 50% in their differences, and 85% of those with the right sign). Its mean signed error is -9.8%, and its largest is 3.71 Å². Its differences between related molecules are 38% off, and 10 of the 11 that are clearly not zero have the right sign. On those 13, BEB on G₀W₀'s levels is off by 22.7%, and misses the limits too. On 7 more (alcohols, oxides of nitrogen and C2H2), which are too few to judge, the two are off by 12.5% and 20.6%, or 16.1% and 19.5% with a rough value for SiMe4.", "The rates, and the cross sections away from the peak, aren't checked.", "On 240 measured photoelectron bands up to 20 eV, of 50 small closed-shell molecules with no metal (matched in order), G₀W₀ is off by a mean of 0.24 eV (1.6%) and at most 1.0 eV, which passes the limit of 3% that was set beforehand. On 58 measured first bands of closed shells, many with heavy atoms, G₀W₀ is off by a mean of 0.15 eV (1.3%) and at most 0.5 eV, which passes the limit of 3% that was set beforehand. Radicals' aren't checked.", "On 16 measured polarisabilities (of hydrides, halides, three metallocenes and OsO4), ωB97M-V is off by a mean of 0.31 Å³ (3.6%), which passes the limit of 6% that was set beforehand, as do its trends. It had no case like this one, so this counts as unchecked."], "vertical_ionisation_energy_eV": {"ωB97M-V": 9.84, "PBE0-D3(BJ)": 9.58, "r²SCAN-D4": 9.41, "B2GP-PLYP-D3(BJ)": 9.74, "CCSD(T)": 9.86}, "Hartree–Fock_orbitals_[binding_eV,kinetic_eV,electrons]": [[10.2, 18.1, 2, "moved to the ionisation energy"], [11.5, 19.0, 2], [12.2, 23.9, 4], [12.4, 24.1, 2], [13.1, 22.2, 4], [14.1, 18.2, 2], [14.7, 19.4, 4], [15.2, 16.6, 4], [19.8, 13.6, 2], [24.1, 10.0, 2], [29.2, 14.6, 4], [30.3, 12.3, 2]], "BEB_cross_section_Å²": {"10 eV": 0.0297, "12 eV": 0.476, "15 eV": 2.56, "20 eV": 7.21, "30 eV": 13.1, "50 eV": 17.4, "70 eV": 17.9, "100 eV": 16.9, "200 eV": 12.8, "500 eV": 7.2, "1000 eV": 4.28}, "its_peak": {"eV": 66, "Å²": 17.9}, "BEB_rate_coefficient_for_Maxwellian_electrons_m³_per_s": {"kT = 2 eV": {"value": 3.9e-16, "with_the_methods'_highest_and_lowest_ionisation_energies": [3.9e-16, 4.5e-16]}, "kT = 3 eV": {"value": 3.6e-15, "with_the_methods'_highest_and_lowest_ionisation_energies": [3.5e-15, 3.8e-15]}, "kT = 5 eV": {"value": 2.5e-14, "with_the_methods'_highest_and_lowest_ionisation_energies": [2.5e-14, 2.6e-14]}, "kT = 10 eV": {"value": 1.3e-13, "with_the_methods'_highest_and_lowest_ionisation_energies": [1.3e-13, 1.3e-13]}}, "on_G₀W₀'s_levels": {"G₀W₀_levels_[binding_eV,kinetic_eV,electrons,make-up]": [[10.0, 19.0, 2, "34% Cl 3p, 26% P 3p"], [10.9, 20.6, 2, "57% Cl 3p, 25% P 3p"], [11.4, 23.8, 4, "94% Cl 3p"], [11.6, 24.3, 2, "99% Cl 3p"], [12.1, 22.2, 4, "96% Cl 3p"], [13.1, 17.6, 2, "69% Cl 3p, 21% Sb 5p"], [13.8, 19.2, 4, "60% Cl 3p"], [14.4, 16.5, 2, "34% P 3p, 32% H 1s"], [14.4, 16.6, 2, "49% H 1s, 45% P 3p"], [18.1, 13.7, 2, "48% Sb 5s, 31% Cl 3p"], [21.5, 10.1, 2, "58% P 3s, 38% H 1s"], [24.6, 14.7, 4, "91% Cl 3s"], [25.7, 11.9, 2, "75% Cl 3s"]], "BEB_cross_section_Å²": {"10 eV": 0.000502, "12 eV": 0.684, "15 eV": 3.6, "20 eV": 8.79, "30 eV": 15.3, "50 eV": 19.7, "70 eV": 20.1, "100 eV": 18.8, "200 eV": 14.0, "500 eV": 7.84, "1000 eV": 4.65}, "its_peak": {"eV": 62, "Å²": 20.1}, "BEB_rate_coefficient_for_Maxwellian_electrons_m³_per_s": {"kT = 2 eV": 5.2e-16, "kT = 3 eV": 4.6e-15, "kT = 5 eV": 3e-14, "kT = 10 eV": 1.5e-13}, "agreement": "Its first level, at 10.00 eV, is 2% above ωB97M-V's vertical ionisation energy without its spin–orbit shift. Its peak is 12% above that on Hartree–Fock's levels, and its rate at kT = 3 eV is 28% above theirs."}, "in_ωB97M-V": {"dipole_moment_D": 4.0, "mean_polarisability_Å³": 17.5}, "atoms_in_ωB97X-D3(BJ)_Å": "Sb 0.000 0.000 0.000; Cl -1.672 -1.635 -0.163; Cl -1.324 1.721 -0.850; Cl -0.369 0.426 2.264; P 1.685 2.651 0.651; H 2.650 2.755 1.677; H 2.270 3.607 -0.208; H 0.738 3.515 1.233", "run_times": ["ωB97X-D3(BJ) relaxations of a neutral species, with its vibrations, and its single points in four functionals and with spin–orbit coupling, and its ions at that structure, its Hartree–Fock orbitals and its dipole in small fields, in PySCF (8 atoms): 541 s on 8 vCPUs (Intel Xeon).", "ωB97X-D3(BJ) single points of a neutral and its cation, with the neutral's Hartree–Fock orbitals and G0W0 levels, in PySCF (8 atoms): 89 s on 4 vCPUs (Intel Xeon)."]}